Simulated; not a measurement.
{"formula": "Zr4Ta2Ga3C3", "space_group": "C2/c", "property": "orbital make-up of the electronic states", "method": {"name": "r²SCAN, with Löwdin's projections of the states", "program": "our DFT code", "known_error": "In our tests on 61 crystals, our DFT code and VASP agreed within 0.05 eV on a centre and 1 point on a share nine times in ten, but another choice of orbitals often changes a share by 10 to 60% of itself, and typically moves a centre by 0.1 eV, or by 0.3 for an early metal's d and 0.7 for a metal's p."}, "notes": ["Our DFT code projects the states on free atoms' orbitals, made orthogonal by Löwdin's method, and our own script averages over energy, so counts and shares are approximate.", "A shell's centre is the mean energy of the middle 80% of its filled states, over all its element's atoms, and its marks are the means around their 10% and 90% points. Its count includes its share of the bonds, so a formally empty shell has one too.", "Energies are from the Fermi level, and states are counted down to −17 eV. A shell may have gaps between its marks, so its centre is a mean and needn't be a level. Weight in a distant band can pull a mark far out, and the centre too.", "Densities of states are of both spins, and are converged to about 5%, except beside narrow peaks and in dips. Those at the Fermi level are averaged over about 0.1 eV, so beside a steep edge they take in its tail.", "The rest of the states lies in shells that aren't named, such as most elements' outer s, or in no orbital, as between the atoms. Most metals' empty p shells aren't projected on, so their neighbours' counts and shares take in part of that weight.", "These states are calculated without spin–orbit coupling, which would split Ta 5d."], "values": {"filled_shells": {"Zr 4d": {"electrons_per_atom": 2.9, "centre_eV": -2.72, "lower_mark_eV": null, "upper_mark_eV": -0.5}, "Ta 5d": {"electrons_per_atom": 3.8, "centre_eV": -3.06, "lower_mark_eV": null, "upper_mark_eV": -0.7}, "Ga 4s": {"electrons_per_atom": 1.2, "centre_eV": -6.2, "lower_mark_eV": -8.6, "upper_mark_eV": -3.0}, "Ga 4p": {"electrons_per_atom": 2.2, "centre_eV": -2.52, "lower_mark_eV": null, "upper_mark_eV": -0.9}, "C 2p": {"electrons_per_atom": 3.3, "centre_eV": -3.86, "lower_mark_eV": -5.2, "upper_mark_eV": -2.4}}, "states_at_the_fermi_level_per_eV_per_atom": 0.3, "mean_states_per_eV_per_atom_in_ranges_from_the_fermi_level": {"−1.5 to 0 eV": 0.44, "−0.3 to 0 eV": 0.38, "0 to 0.3 eV": 0.26, "0 to 1.5 eV": 0.37}, "shares_at_the_fermi_level_percent": {"Zr 4d": 53, "Ta 5d": 27, "Ga 4p": 12, "C 2p": 3, "Ga 4s": 1, "the rest": 5}, "states_at_the_fermi_level_per_eV_per_atom_of_its_element": {"Zr 4d": 0.47, "Ta 5d": 0.48, "Ga 4s": 0.013, "Ga 4p": 0.14, "C 2p": 0.036}}, "structure": {"cell": {"a": 9.779, "b": 5.651, "c": 14.145, "beta": 103.37}, "sites": [["Zr", "8f", 0.1155, 0.0784, 0.0959], ["Zr", "8f", 0.2153, 0.0861, 0.4041], ["Ta", "8f", 0.059, 0.4141, 0.9189], ["Ga", "4e", 0, 0.8688, 0.25], ["Ga", "8f", 0.1431, 0.4398, 0.2485], ["C", "4c", 0.25, 0.25, 0], ["C", "8f", 0.0812, 0.2563, 0.5001]], "relaxed_in": "r²SCAN", "starting_structure": "a calculated one from the Open Quantum Materials Database"}, "ground_state": {"method": "r²SCAN", "program": "our DFT code", "energy_above_hull_meV_per_atom": 0, "magnetic_order": "none"}, "notes_on_the_results": {"notes": ["Part of Zr 4d lies far down, among the s bands, which pull its lower mark down to −7.5 eV, so that isn't given as a value.", "Part of Ta 5d lies far down, among the s bands, which pull its lower mark down to −7.8 eV, so that isn't given as a value.", "Part of Ga 4p lies far down, among the s bands, which pull its lower mark down to −6.8 eV, so that isn't given as a value.", "Within 1.5 eV of the Fermi level the density of states, per eV and atom and averaged over about 0.1 eV, is highest (0.83) at the lower end of that range. Within 1.5 eV of the Fermi level it is lowest (0.25) at +0.10 eV."]}, "run_times": {"this_property": ["Our DFT code, r²SCAN single point with density of states (24 atoms, 8×8×8 k-mesh, 14×14×14 k-mesh for the density of states): 5.0 min on 16 vCPUs (AMD EPYC)."]}}